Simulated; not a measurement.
{"formula": "MgTe2O5", "space_group": "Pbcn", "property": "Seebeck coefficient against doping and temperature", "of": {"carriers": "holes"}, "method": {"name": "Boltzmann equation at a constant relaxation time, on HSE06's bands with spin–orbit coupling, as our own script fitted them to its levels and r²SCAN's", "program": "The DFT code and BoltzTraP2 26.3.1", "known_error": "In our only tests with gaps over 1 eV in r²SCAN, on three oxides and TiCoSb, whose gaps reach 2.2 eV, it fell short of all 14 measured coefficients, typically by a third. Our checks add no k-points between the lines that a note describes, so a value can occasionally be off by several times what they show, above all where many bands cross near an edge, as in a supercell."}, "notes": ["Each mass is that of one parabolic band with as many holes and the same conductivity or Seebeck coefficient.", "The values without an axis are for grains of all orientations side by side.", "While one sign of carrier conducts, the coefficient depends on how the relaxation time changes with energy, and not on its length. The second set of values has scattering in proportion to the density of states, which in doped crystals missed measurements by more, nearly always falling short, and sometimes had the wrong sign.", "The highest power factor is sought among the dopings of 10¹⁷ to 10²¹ per cm³ that give the coefficient the carriers' own sign, and leave the Fermi level within 0.5 eV of the gap.", "Doping only moves the Fermi level in the static crystal's bands, which is crude at 10²¹ per cm³. Phonon drag and polarons are left out, and whether the crystal can be so doped or so heated isn't calculated.", "The remaining notes are on the crystal's structure and ground state.", "The gap in r²SCAN is typically 20 to 30% too narrow, by our tests."], "values": {"net_doping_per_cm3": [1e+18, 1e+19, 1e+20, 1e+21], "seebeck_coefficient_microvolt_per_K": {"300 K": [458, 264, 99, 24], "600 K": [548, 351, 166, 47], "900 K": [601, 403, 213, 70]}, "seebeck_coefficient_with_scattering_by_density_of_states_microvolt_per_K": {"300 K": [414, 221, 68, 6], "600 K": [500, 303, 124, 14], "900 K": [549, 352, 163, 27]}, "seebeck_coefficient_by_axis_microvolt_per_K": {"a": {"300 K": [459, 265, 100, 27], "600 K": [551, 354, 170, 54], "900 K": [608, 410, 220, 79]}, "b": {"300 K": [457, 263, 98, 14], "600 K": [544, 347, 160, 27], "900 K": [590, 392, 199, 40]}, "c": {"300 K": [458, 264, 99, 25], "600 K": [549, 352, 167, 50], "900 K": [603, 405, 215, 73]}}, "conductivity_over_relaxation_time_1e18_per_ohm_m_s": {"300 K": [0.045, 0.45, 4.3, 34], "600 K": [0.043, 0.43, 4.2, 33], "900 K": [0.041, 0.41, 4.0, 32]}, "conductivity_over_relaxation_time_by_axis_1e18_per_ohm_m_s": {"a": {"300 K": [0.021, 0.21, 2.0, 18], "600 K": [0.02, 0.2, 2.0, 18], "900 K": [0.02, 0.2, 1.9, 18]}, "b": {"300 K": [0.026, 0.26, 2.5, 14], "600 K": [0.025, 0.24, 2.4, 14], "900 K": [0.023, 0.22, 2.2, 13]}, "c": {"300 K": [0.088, 0.88, 8.5, 68], "600 K": [0.085, 0.85, 8.3, 67], "900 K": [0.081, 0.81, 7.9, 66]}}, "fermi_level_below_the_valence_band_top_eV": {"300 K": [-0.07, -0.01, 0.09, 0.42], "600 K": [-0.2, -0.08, 0.07, 0.41], "900 K": [-0.35, -0.17, 0.03, 0.4]}, "conductivity_mass_in_electron_masses": {"300 K": [0.63, 0.63, 0.65, 0.84], "600 K": [0.65, 0.65, 0.67, 0.85], "900 K": [0.69, 0.69, 0.7, 0.88]}, "seebeck_mass_in_electron_masses": {"300 K": [0.76, 0.76, 0.77, 0.79], "600 K": [0.76, 0.76, 0.77, 0.8], "900 K": [0.77, 0.77, 0.77, 0.8]}, "highest_power_factor_over_relaxation_time_1e10_W_per_m_K2_s": {"300 K": 4.4, "600 K": 12, "900 K": 20}, "doping_at_that_power_factor_per_cm3": {"300 K": 6e+19, "600 K": 1e+20, "900 K": 3e+20}, "seebeck_coefficient_at_that_power_factor_microvolt_per_K": {"300 K": 129, "600 K": 140, "900 K": 145}, "gap_of_these_bands_eV": 3.33}, "structure": {"cell": {"a": 7.291, "b": 10.697, "c": 5.988}, "sites": [["Mg", "4c", 0, 0.0574, 0.25], ["Te", "8d", 0.1347, 0.3455, 0.009], ["O", "4c", 0, 0.4372, 0.25], ["O", "8d", 0.1485, 0.066, 0.5504], ["O", "8d", 0.1897, 0.2051, 0.1832]], "relaxed_in": "r²SCAN", "starting_structure": "a measured one from the Crystallography Open Database"}, "ground_state": {"method": "r²SCAN", "program": "dft", "energy_above_hull_meV_per_atom": 10, "magnetic_order": "none"}, "notes_on_the_results": {"notes": ["The bands are r²SCAN's, corrected by a fit to HSE06's own levels at 35 k-points. Near the edges the fit misses a point that is left out of it by about 1 meV, on average.", "The bands have a gap of 3.33 eV, against a gap of 2.69 eV in r²SCAN with spin–orbit coupling.", "Within 0.3 eV of their top, the valence bands have maxima at Γ (one valley).", "The sums count the calculated bands' states within 1.2 eV of the band edges, with BoltzTraP2's limit on the Fermi function's argument (fd._FD_XMAX) set to 60. For the second set, our script finds the mean squared velocity at each energy in bins of 0.005 meV, on up to eight randomly shifted k-meshes.", "BoltzTraP2 interpolated the bands from 558 k-points that symmetry leaves distinct, and misses further points near the edges by about 2 meV. The crystal's lattice planes lie up to 10.7 Å apart, so each k-point near a band edge was put on a line of 16 across the zone, at right angles to those planes. As a check, the sums were repeated with lines of half as many, and with a Fourier series that is smoother from one line to the next, each time with other random shifts. That changes the given tables of Seebeck coefficients and conductivities by 1% or less, with a coefficient's size taken as at least 86 μV/K and at most 500."]}, "run_times": {"this_property": ["r²SCAN+SOC single point with band energies, 7 runs (32 atoms, 24 k-points): from 12 s (bands at 4 k-points) to 70 s (bands at 39 k-points) on 16 vCPUs (AMD EPYC), summing to 5.0 min.", "Gaussian-process model of a hybrid's correction to the bands, 3 runs: 1 s each on 4 vCPUs (AMD EPYC), summing to 3 s.", "HSE06+SOC single point with band energies, 5 runs (32 atoms, 8 k-points, bands at 6 k-points, light settings): 1.7 to 2.6 min each on 32 vCPUs (AMD EPYC), summing to 9.6 min.", "r²SCAN+SOC single point with band energies, 8 runs (32 atoms, 24 k-points): from 86 s to 3.2 min (both of those: bands at 52 k-points) on 16 vCPUs (Intel Xeon), summing to 22 min.", "BoltzTraP2, band interpolation and Boltzmann transport, 3 runs (32 atoms, 10 bands): from 13 s to 16 s (both of those: 558 irreducible k-points) on 4 vCPUs (AMD EPYC), summing to 42 s.", "BoltzTraP2, band interpolation and search for valleys (32 atoms, 10 bands, 146 irreducible k-points): 2 s on 4 vCPUs (AMD EPYC).", "Together these used 12 vCPU-hours."]}}